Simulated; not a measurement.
{"property": "formation energy and charge levels of a defect in a 2D semiconductor or insulator", "host": "monolayer MoTe₂ (2H)", "formula": "MoTe2", "defect": "Sb on a site of Mo beside an adatom of H", "symbol": "Sb_Mo–H_ad", "series": ["Atoms on a site of Mo, beside an adatom of H, in monolayer MoTe₂, with what is put in changing", "Monolayers with Sb on the site of a cation beside H as an adatom, with the host changing"], "method": "Plane-wave PAW DFT in our DFT code, on a free-standing monolayer that repeats only in its plane, with no symmetry and no vibrations. r²SCAN+rVV10 made 115 rough relaxations in a cell of 36 sites at one k-point, from different sites, remade bonds, random moves and net spins, and from the lowest neutral shapes among 120 relaxations in a learned potential. The search had no starts from the learned potential PET-MAD. In 3,051 other cases its starts gave a neutral form over 0.1 eV (4% of a typical gap) below the other first starts' in 1.0%, and such a form of another defect in 2.4%. That test covered only neutral states. r²SCAN+rVV10 relaxed the lowest few at each charge in the main cell of 108 sites at Γ, and HSE06, which has no dispersion here, relaxed the lowest few of those, and each charge's shape at the next. r²SCAN+rVV10 also tried HSE06's lowest. rev-vdW-DF2 relaxed only r²SCAN+rVV10's lowest, or failing that HSE06's. Each of these three functionals has its own lattice, which is held. Forces were brought under 0.025 eV/Å. The charges from −2 to +2 were tried. The screened hybrid is a single point on HSE06's structure. It is r²SCAN with a share of exact exchange that follows the sheet's calculated screening, from 5% at short range to 100% at long range. Spin–orbit coupling is only in the values that name it, which are single points with any moment along the normal. Each listed charge's lowest state in the main cell was tested by our DFT code's search for lower electronic states. A charged cell is corrected to a lone defect by our own form of the dielectric-slab correction (after Komsa and others, Phys. Rev. X 4, 031044), with r²SCAN+rVV10's static polarisabilities and the far atoms' potentials.", "lab_check_and_known_error": "This kind missed its lab check for levels, sites and ionisation energies, and passed it for the type of doping. The levels were measured by tunnelling in Mo and W dichalcogenides on substrates, while these sheets are free, and are themselves uncertain by 0.1 to 0.35 eV. With spin–orbit shifts added, HSE06's one-electron levels missed 21 measured depths by 0.30 eV on average (14% of the gap, against a mark of 10%), mostly by being shallower, and ordered 87% of clearly different pairs rightly. Its charge transition levels missed 12 by 0.29 eV (15%), the screened hybrid's by 0.27 (14%), and both ordered only 55% rightly. HSE06 had the measured type of doping in 24 of 26 cases, and the site, shape or spin in 10 of 14, some of them measured on thicker crystals, and two hosts' ionisation energies missed by 3% on average. Before doubtful measurements were set aside those were 25 of 29, 10 of 15 and, for three hosts, 6%. No formation energy was checked against a measurement. In r²SCAN+rVV10, and mostly in Mo and W dichalcogenides, a cell about twice as large moved formation energies and levels by 0.02 eV on average (under 1% of the mean energy or gap), though a shallow carrier's can move by 0.2. In that functional VASP repeated 49 formation energies to 0.02 eV on average (0.7% of their mean size), and 99 levels to under 0.01 eV (0.3% of the gap). In 59 cases from across this kind, a search with three times the starts found an HSE06 state that was over 0.1 eV lower (4% of a typical gap) at 10 of 195 charges, by up to 0.85 eV, though at none in a Mo or W dichalcogenide.", "definitions": "A defect counts as named while its guests stay near their sites and no other atom leaves its own by most of a bond. Other defects of the same atoms, such as swaps, weren't searched in full. Charge transition levels are thermodynamic, between the lowest shapes and spins found at each charge, and include the weakly screened energy of charging a sheet in vacuum. Of the band gaps, only the screened hybrid's and G₀W₀'s have that energy too, so a level just beyond another method's edge (a negative depth) can be inside a free sheet's gap. The screened hybrid's depths can be a few tenths of an eV too large, as its gap is mostly wider than G₀W₀'s and lacks spin–orbit coupling. A substrate or a dielectric would narrow the gap, and make donors and acceptors shallower. A carrier spreads over the cell if its mean weight on the outer half of the atoms is over 60% of that on all. A charge that is only such a carrier isn't counted, and a method that doesn't hold a charge has no value for its levels. A defect that is positive at mid-gap acts as a donor, and one that is negative as an acceptor, while a neutral one may still be a deep trap. There two charges are given where a level lies within 0.1 eV, and a neutral defect's spread carrier counts as given up. The screening length is 2π times the in-plane polarisability. One-electron levels are Kohn–Sham eigenvalues above that method's valence band, aligned by the far atoms with no charge correction. They're among the ten bands on either side of the last filled one, less those that spread over the cell. Without spin or spin–orbit coupling each holds two electrons. HSE06's solid reservoirs have r²SCAN+rVV10's cells, which are scaled to its own minimum unless they hold layers, chains or molecules. In a limit that is rich in one of the host's elements, the monolayer sets the other's, and no further compound is considered. A method in which the monolayer is unstable against its elements has no such limits. Heights count from the bent sheet, and nearest atoms are in Å from the defect's middle, with z along the normal. Moments are Hirshfeld's. A small v is a vacancy.", "notes": ["Sb_Mo–H_ad(+2) is counted, in r²SCAN+rVV10 and the runs that start from it, with a net spin of 0 μB.", "Sb_Mo–H_ad(+2) has another spin within 0.05 eV in HSE06, so its spin is undecided.", "Sb_Mo–H_ad(+1) has opposed moments in HSE06, which favours them, so it may be a broken-symmetry stand-in for the true spin state. Its largest moment is 0.6 μB there, and 0.4 in r²SCAN+rVV10.", "Sb_Mo–H_ad(0) has opposed moments in HSE06, which favours them, so it may be a broken-symmetry stand-in for the true spin state. Its largest moment is 0.5 μB there, and 0.0 in r²SCAN+rVV10.", "Sb_Mo–H_ad(-1) has opposed moments in HSE06, which favours them, so it may be a broken-symmetry stand-in for the true spin state. Its largest moment is 0.7 μB there, and 0.5 in r²SCAN+rVV10.", "Sb_Mo–H_ad(-2) has opposed moments in HSE06, which favours them, so it may be a broken-symmetry stand-in for the true spin state. Its largest moment is 0.8 μB there, and 0.0 in r²SCAN+rVV10, where a search found a state only 19 meV lower, probably with moments."], "host_values": {"lattice_constants_Å": {"HSE06": [3.512], "r²SCAN+rVV10": [3.54], "rev-vdW-DF2": [3.538]}, "bonds_in_HSE06_Å": {"Mo–Te": [2.7]}, "band_gap_eV": {"HSE06": 1.57, "screened hybrid": 1.9, "r²SCAN+rVV10": 1.17, "rev-vdW-DF2": 1.11, "r²SCAN+rVV10 with spin–orbit coupling": 1.04, "G₀W₀ from r²SCAN, on HSE06's structure": 1.67}, "valence_band_from_the_vacuum_eV": {"HSE06": -5.22, "screened hybrid": -5.4, "r²SCAN+rVV10": -5.08, "rev-vdW-DF2": -5.08, "r²SCAN+rVV10 with spin–orbit coupling": -4.95}, "static_screening_length_in_r²SCAN+rVV10_Å": 67.6, "carriers_trapped_by_the_perfect_sheet": {"about": "In the same cells and methods, the sheet with no defect was searched for a pair of holes or of electrons that traps itself, from joined atoms and broken bonds, and in HSE06 for a single carrier, from a few distortions. A positive depth means that they are lower trapped than in the band, and a negative one that the state is metastable. No barrier to trapping was calculated, and none of this was checked against a measurement.", "states": [{"carriers": "an electron", "structure_in_HSE06": "No bond is made or broken. The largest moment is 0.78 μB, on Mo.", "transition": "(0/-1)", "below_the_conduction_band_eV": {"HSE06": -0.06, "screened hybrid": 0.02}}, {"carriers": "two electrons", "structure_in_HSE06": "No bond is made or broken. The largest moment is 0.80 μB, on Mo.", "transition": "(0/-2)", "below_the_conduction_band_eV": {"HSE06": -0.33, "screened hybrid": -0.24}}]}, "formation_energy_eV_per_formula_unit": {"HSE06": -1.0, "r²SCAN+rVV10": -0.66, "rev-vdW-DF2": -0.53}}, "formation_energy_when_neutral_eV": {"from solid Sb (R-3m), H₂ gas and bcc Mo": {"HSE06": 3.65, "r²SCAN+rVV10": 3.41, "rev-vdW-DF2": 3.33}, "on the two limits": "They are lower bounds, since a guest's own compounds with the host's elements may form first, which can raise them by several eV.", "Mo-rich, with Sb from solid Sb (R-3m) and H from H₂ gas": {"HSE06": 3.65, "r²SCAN+rVV10": 3.41, "rev-vdW-DF2": 3.33}, "Te-rich, with Sb from solid Sb (R-3m) and H from H₂ gas": {"HSE06": 2.65, "r²SCAN+rVV10": 2.75, "rev-vdW-DF2": 2.8}}, "energy_to_part_it_into_its_two_neutral_defects_eV": {"HSE06": 1.65, "r²SCAN+rVV10": 1.62, "rev-vdW-DF2": 1.64}, "charge_with_the_Fermi_level_at_mid_gap": {"HSE06": "0", "screened hybrid": "0", "r²SCAN+rVV10": "0", "rev-vdW-DF2": "0"}, "charges_stable_within_the_gap": {"HSE06": [1, 0, -1], "screened hybrid": [1, 0, -1]}, "charge_transition_levels": [{"transition": "(+2/+1)", "caution": "Some of these results are doubtful; see the notes after them.", "from_the_vacuum_eV": {"HSE06": -5.59, "screened hybrid": -5.56, "r²SCAN+rVV10": -5.64, "rev-vdW-DF2": -5.68, "r²SCAN+rVV10 with spin–orbit coupling": -5.6}, "above_the_valence_band_eV": {"HSE06": -0.38, "screened hybrid": -0.16, "r²SCAN+rVV10": -0.56, "rev-vdW-DF2": -0.6, "r²SCAN+rVV10 with spin–orbit coupling": -0.66}, "below_the_conduction_band_eV": {"HSE06": 1.94, "screened hybrid": 2.06, "r²SCAN+rVV10": 1.74, "rev-vdW-DF2": 1.71, "r²SCAN+rVV10 with spin–orbit coupling": 1.69}, "notes_on_the_results": {"caution": ["At the charge +2, r²SCAN+rVV10 has another shape or spin than HSE06, and rev-vdW-DF2 starts from that."]}}, {"transition": "(+1/0)", "from_the_vacuum_eV": {"HSE06": -5.0, "screened hybrid": -4.95, "r²SCAN+rVV10": -5.0, "rev-vdW-DF2": -5.08, "r²SCAN+rVV10 with spin–orbit coupling": -4.97}, "above_the_valence_band_eV": {"HSE06": 0.22, "screened hybrid": 0.45, "r²SCAN+rVV10": 0.07, "rev-vdW-DF2": 0.0, "r²SCAN+rVV10 with spin–orbit coupling": -0.03}, "below_the_conduction_band_eV": {"HSE06": 1.35, "screened hybrid": 1.45, "r²SCAN+rVV10": 1.1, "rev-vdW-DF2": 1.11, "r²SCAN+rVV10 with spin–orbit coupling": 1.07}}, {"transition": "(0/-1)", "caution": "Some of these results are doubtful; see the notes after them.", "from_the_vacuum_eV": {"HSE06": -4.11, "screened hybrid": -4.08, "r²SCAN+rVV10": -4.08, "rev-vdW-DF2": -4.12, "r²SCAN+rVV10 with spin–orbit coupling": -4.06}, "above_the_valence_band_eV": {"HSE06": 1.11, "screened hybrid": 1.32, "r²SCAN+rVV10": 1.0, "rev-vdW-DF2": 0.96, "r²SCAN+rVV10 with spin–orbit coupling": 0.89}, "below_the_conduction_band_eV": {"HSE06": 0.46, "screened hybrid": 0.59, "r²SCAN+rVV10": 0.17, "rev-vdW-DF2": 0.15, "r²SCAN+rVV10 with spin–orbit coupling": 0.15}, "notes_on_the_results": {"caution": ["At the charge -1 the same atoms were 0.3 eV lower as another defect, in r²SCAN+rVV10's rough search, which isn't counted."]}}, {"transition": "(-1/-2)", "caution": "Some of these results are doubtful; see the notes after them.", "from_the_vacuum_eV": {"HSE06": -3.45, "screened hybrid": -3.42, "r²SCAN+rVV10": -3.41, "rev-vdW-DF2": -3.56, "r²SCAN+rVV10 with spin–orbit coupling": -3.4}, "above_the_valence_band_eV": {"HSE06": 1.77, "screened hybrid": 1.98, "r²SCAN+rVV10": 1.67, "rev-vdW-DF2": 1.52, "r²SCAN+rVV10 with spin–orbit coupling": 1.55}, "below_the_conduction_band_eV": {"HSE06": -0.2, "screened hybrid": -0.08, "r²SCAN+rVV10": -0.49, "rev-vdW-DF2": -0.41, "r²SCAN+rVV10 with spin–orbit coupling": -0.51}, "notes_on_the_results": {"caution": ["In HSE06 and the screened hybrid the perfect sheet's own level for trapped electrons is deeper than this one or within 0.2 eV of it, so in this step the defect holds them little better, if at all. At the charge -1 the same atoms were 0.3 eV lower as another defect, in r²SCAN+rVV10's rough search, which isn't counted. At the charge -2 the same atoms were 0.3 eV lower as another defect, in r²SCAN+rVV10's rough search, which isn't counted."]}}], "agreement_of_the_methods": "HSE06, r²SCAN+rVV10 and rev-vdW-DF2 agree on the sign of the formation energy from the elements, and span 0.32 eV, or 9% of the largest. HSE06, screened hybrid, r²SCAN+rVV10 and rev-vdW-DF2 agree on its charge at mid-gap. From the vacuum, the 4 functionals' (+2/+1) levels span 0.12 eV, or 8% of HSE06's gap. From the vacuum, the 4 functionals' (+1/0) levels span 0.13 eV, or 8% of HSE06's gap. From the vacuum, the 4 functionals' (0/-1) levels span 0.04 eV, or 3% of HSE06's gap. From the vacuum, the 4 functionals' (-1/-2) levels span 0.15 eV, or 10% of HSE06's gap.", "states": [{"charge": 2, "method": "HSE06", "net_spin_μB": 2, "structure": "One Sb lies 0.20 Å along the normal and 0.83 Å sideways from a site of Mo, with 5 Te at 2.79 (×2), 2.82 (×2) and 3.07 Å and 2 Mo at 2.95 Å. From it, that site's other neighbours are 1 Te at 3.65 Å. One H lies 1.37 Å beyond the sheet's outer plane of atoms, leaning from its nearest atom, with 1 Te at 1.68 Å. The Sb and the H are 5.27 Å apart.", "largest_moments_μB": ["Mo 0.46", "Mo 0.46", "Mo 0.40", "Mo 0.40", "Mo 0.23", "Mo 0.23", "Mo -0.11"], "Bader_charges_e": ["Sb +0.44", "H -0.21"], "one_electron_levels_in_the_gap_eV": {"HSE06": ["0.99: up, empty, 57% on Te, 34% on Mo, 9% on Sb", "1.04: up, empty, 72% on Mo, 27% on Te", "1.37: up, empty, 58% on Mo, 39% on Te", "0.51: down, empty, 52% on Mo, 41% on Te, 6% on Sb", "0.84: down, empty, 70% on Mo, 29% on Te", "1.21: down, empty, 48% on Te, 47% on Mo, 5% on Sb", "1.44: down, empty, 72% on Mo, 26% on Te"], "r²SCAN+rVV10 with spin–orbit coupling": ["0.19 (×2): empty", "0.66 (×2): empty", "0.78 (×2): empty"]}, "charge_correction_eV": 2.59, "nearest_atoms": ["Sb 1.73 1.00 -0.21", "H -1.73 -1.00 3.23", "Te -0.87 -0.50 1.87", "Te -0.73 -0.42 -1.37", "Te 0.91 3.00 -1.98", "Te 3.05 -0.71 -1.98", "Te 0.94 2.86 1.75", "Te 2.94 -0.62 1.75", "Mo 4.65 0.59 -0.09", "Mo 2.84 3.73 -0.09", "Te -2.58 -3.57 1.93", "Te -4.38 -0.45 1.93", "Mo -0.86 -2.63 0.13", "Mo -2.71 0.57 0.13", "Te 4.57 2.64 -1.89", "Mo -0.84 3.84 -0.03", "Mo 2.90 -2.65 -0.03", "Te 4.53 2.62 1.72", "Te 1.06 -3.52 1.82", "Te -2.51 2.68 1.81"], "next_states_found": [{"higher_by_eV": {"HSE06": 0.01}, "net_spin_μB": 0, "structure": "One Sb lies 0.21 Å along the normal and 0.81 Å sideways from a site of Mo, with 5 Te at 2.79 (×2), 2.82 (×2) and 3.06 Å and 2 Mo at 2.96 Å. From it, that site's other neighbours are 1 Te at 3.64 Å. One H lies 1.37 Å beyond the sheet's outer plane of atoms, leaning from its nearest atom, with 1 Te at 1.68 Å. The Sb and the H are 5.27 Å apart. Its moments are opposed (a broken-symmetry state), so this isn't a true gap between multiplets."}]}, {"charge": 1, "method": "HSE06", "net_spin_μB": 1, "structure": "One Sb lies 0.20 Å along the normal and 0.80 Å sideways from a site of Mo, with 5 Te at 2.79 (×2), 2.81, 2.83 and 3.03 Å and 2 Mo at 2.95 and 2.97 Å. From it, that site's other neighbours are 1 Te at 3.63 Å. One H lies 1.35 Å beyond the sheet's outer plane of atoms, leaning from its nearest atom, with 1 Te at 1.68 Å. The Sb and the H are 5.26 Å apart.", "largest_moments_μB": ["Mo 0.56", "Mo 0.44", "Mo 0.37", "Mo -0.32", "Mo 0.18", "Mo -0.12", "Te -0.08"], "Bader_charges_e": ["Sb +0.45", "H -0.23"], "one_electron_levels_in_the_gap_eV": {"HSE06": ["0.08: up, filled, 65% on Mo, 33% on Te", "1.04: up, empty, 49% on Mo, 45% on Te, 5% on Sb", "1.21: up, empty, 57% on Mo, 39% on Te", "1.51: up, empty, 69% on Mo, 29% on Te", "0.13: down, filled, 64% on Mo, 33% on Te", "0.74: down, empty, 62% on Mo, 34% on Te", "1.17: down, empty, 49% on Te, 45% on Mo, 5% on Sb", "1.47: down, empty, 72% on Mo, 27% on Te"], "r²SCAN+rVV10 with spin–orbit coupling": ["0.01: filled", "0.30: empty", "0.68: empty", "0.75 (×2): empty", "0.95: empty"]}, "charge_correction_eV": 0.67, "nearest_atoms": ["Sb 1.74 0.98 -0.22", "H -1.74 -0.98 3.21", "Te -0.85 -0.47 1.87", "Te -0.70 -0.39 -1.37", "Te 3.09 -0.71 -1.99", "Te 0.92 2.99 -1.98", "Te 0.94 2.84 1.73", "Te 2.98 -0.61 1.76", "Mo 4.67 0.60 -0.09", "Te -4.36 -0.43 1.90", "Mo 2.84 3.74 -0.09", "Te -2.56 -3.55 1.93", "Mo -2.67 0.58 0.12", "Mo -0.86 -2.60 0.13", "Te 4.58 2.65 -1.88", "Mo -0.80 3.85 -0.03", "Mo 2.95 -2.62 -0.03", "Te 4.54 2.63 1.72", "Te -2.50 2.70 1.80", "Te 1.09 -3.49 1.80"], "next_states_found": [{"higher_by_eV": {"HSE06": 0.2}, "net_spin_μB": 1, "structure": "One Sb lies 0.24 Å along the normal and 0.82 Å sideways from a site of Mo, with 5 Te at 2.79 (×2), 2.83, 2.85 and 2.98 Å and 2 Mo at 2.95 and 2.97 Å. From it, that site's other neighbours are 1 Te at 4.01 Å. One H lies 1.76 Å along the normal and 0.78 Å sideways from a site of Mo, with 1 Te at 1.68 Å. The sheet bends by 0.2 Å across the cell. The Sb and the H are 2.59 Å apart. Its moments are opposed (a broken-symmetry state), so this isn't a true gap between multiplets."}, {"higher_by_eV": {"HSE06": 0.35}, "net_spin_μB": 3, "structure": "One Sb lies 0.10 Å along the normal and 0.75 Å sideways from a site of Mo, with 5 Te at 2.81 (×2), 2.85 (×2) and 3.25 Å and 2 Mo at 3.00 Å. From it, that site's other neighbours are 1 Te at 3.44 Å. One H lies 1.31 Å beyond the sheet's outer plane of atoms, leaning from its nearest atom, with 1 Te at 1.69 Å. The Sb and the H are 5.06 Å apart."}]}, {"charge": 0, "method": "HSE06", "net_spin_μB": 0, "structure": "One Sb lies 0.19 Å along the normal and 0.83 Å sideways from a site of Mo, with 5 Te at 2.80 (×4) and 3.02 Å and 2 Mo at 2.96 Å. From it, that site's other neighbours are 1 Te at 3.63 Å. One H lies 1.35 Å beyond the sheet's outer plane of atoms, leaning from its nearest atom, with 1 Te at 1.69 Å. The Sb and the H are 5.25 Å apart.", "largest_moments_μB": ["Mo 0.53", "Mo 0.53", "Mo -0.51", "Mo -0.51", "Mo 0.13", "Mo 0.13", "Mo 0.13"], "Bader_charges_e": ["Sb +0.46", "H -0.24"], "one_electron_levels_in_the_gap_eV": {"HSE06": ["0.05: up, filled, 68% on Mo, 31% on Te", "0.22: up, filled, 70% on Mo, 29% on Te", "1.07: up, empty, 57% on Te, 35% on Mo, 8% on Sb", "1.43: up, empty, 68% on Mo, 30% on Te", "0.10: down, filled, 73% on Mo, 27% on Te", "0.19: down, filled, 52% on Mo, 44% on Te", "1.24: down, empty, 50% on Te, 43% on Mo, 7% on Sb", "1.45: down, empty, 71% on Mo, 26% on Te"], "r²SCAN+rVV10 with spin–orbit coupling": ["0.00 (×2): filled", "0.14 (×2): filled", "0.78 (×2): empty", "0.93 (×2): empty"]}, "nearest_atoms": ["Sb 1.73 1.00 -0.20", "H -1.73 -1.00 3.21", "Te -0.84 -0.49 1.87", "Te -0.68 -0.39 -1.36", "Te 0.90 2.99 -1.98", "Te 3.05 -0.72 -1.98", "Te 2.94 -0.63 1.75", "Te 0.93 2.86 1.75", "Mo 4.65 0.55 -0.09", "Mo 2.80 3.75 -0.09", "Te -4.38 -0.46 1.91", "Te -2.58 -3.56 1.91", "Mo -2.68 0.56 0.12", "Mo -0.86 -2.60 0.12", "Te 4.54 2.62 -1.86", "Te 4.51 2.60 1.70", "Mo 2.92 -2.64 -0.03", "Mo -0.83 3.85 -0.03", "Te -2.51 2.68 1.80", "Te 1.07 -3.51 1.80"], "next_states_found": [{"higher_by_eV": {"HSE06": 0.24}, "net_spin_μB": 2, "structure": "One Sb lies 0.19 Å along the normal and 0.80 Å sideways from a site of Mo, with 5 Te at 2.79, 2.81 (×2), 2.83 and 3.03 Å and 2 Mo at 2.95 and 2.98 Å. From it, that site's other neighbours are 1 Te at 3.64 Å. One H lies 1.37 Å beyond the sheet's outer plane of atoms, leaning from its nearest atom, with 1 Te at 1.69 Å. The Sb and the H are 5.27 Å apart. Its moments are opposed (a broken-symmetry state), so this isn't a true gap between multiplets."}, {"higher_by_eV": {"HSE06": 0.25}, "net_spin_μB": 0, "structure": "One Sb lies 0.21 Å along the normal and 0.86 Å sideways from a site of Mo, with 5 Te at 2.80 (×2), 2.83 (×2) and 2.96 Å and 2 Mo at 2.94 Å. From it, that site's other neighbours are 1 Te at 3.99 Å. One H lies 1.77 Å along the normal and 0.74 Å sideways from a site of Mo, with 1 Te at 1.68 Å. The sheet bends by 0.1 Å across the cell. The Sb and the H are 2.60 Å apart."}]}, {"charge": -1, "method": "HSE06", "net_spin_μB": 1, "structure": "One Sb lies 0.09 Å along the normal and 0.74 Å sideways from a site of Mo, with 5 Te at 2.83 (×2), 2.86 (×2) and 3.14 Å and 2 Mo at 3.00 Å. From it, that site's other neighbours are 1 Te at 3.43 Å. One H lies 1.31 Å beyond the sheet's outer plane of atoms, leaning from its nearest atom, with 1 Te at 1.69 Å. The Sb and the H are 5.05 Å apart.", "largest_moments_μB": ["Mo 0.72", "Mo 0.72", "Mo -0.58", "Mo -0.58", "Te 0.28", "Mo 0.15", "Mo 0.11"], "Bader_charges_e": ["Sb +0.48", "H -0.25"], "one_electron_levels_in_the_gap_eV": {"HSE06": ["0.06: up, filled, 69% on Mo, 29% on Te", "0.22: up, filled, 68% on Mo, 30% on Te", "0.61: up, filled, 63% on Te, 29% on Mo, 8% on Sb", "1.52: up, empty, 70% on Mo, 28% on Te", "0.12: down, filled, 71% on Mo, 29% on Te", "0.36: down, filled, 49% on Te, 45% on Mo, 5% on Sb", "1.24: down, empty, 55% on Te, 38% on Mo, 6% on Sb"], "r²SCAN+rVV10 with spin–orbit coupling": ["0.01: filled", "0.15: filled", "0.19 (×2): filled", "0.49: filled", "0.84: empty"]}, "charge_correction_eV": 0.62, "nearest_atoms": ["Sb 1.68 0.97 -0.09", "H -1.68 -0.97 3.14", "Te -0.80 -0.46 1.79", "Te -0.75 -0.43 -1.50", "Te 0.96 2.96 -1.97", "Te 3.05 -0.65 -1.97", "Te 3.02 -0.60 1.89", "Te 0.99 2.92 1.89", "Te -2.56 -3.54 1.88", "Te -4.34 -0.45 1.88", "Mo 4.65 0.57 -0.04", "Mo 2.82 3.75 -0.04", "Mo -0.85 -2.59 0.07", "Mo -2.67 0.55 0.07", "Mo -0.75 3.87 0.00", "Mo 2.97 -2.58 0.00", "Te 4.55 2.63 -1.81", "Te 4.54 2.62 1.74", "Te 1.08 -3.46 1.78", "Te -2.46 2.67 1.78"], "next_states_found": [{"higher_by_eV": {"HSE06": 0.24}, "net_spin_μB": 1, "structure": "One Sb lies 0.17 Å along the normal and 0.75 Å sideways from a site of Mo, with 5 Te at 2.82 (×2), 2.88 (×2) and 3.07 Å and 2 Mo at 3.00 Å. From it, that site's other neighbours are 1 Te at 3.86 Å. One H lies 1.68 Å along the normal and 0.77 Å sideways from a site of Mo, with 1 Te at 1.68 Å. The Sb and the H are 2.42 Å apart. Its moments are opposed (a broken-symmetry state), so this isn't a true gap between multiplets."}]}, {"charge": -2, "method": "HSE06", "net_spin_μB": 0, "structure": "One Sb lies 0.07 Å along the normal and 0.64 Å sideways from a site of Mo, with 6 Te at 2.82 (×2), 2.89 (×2) and 3.27 (×2) Å and 2 Mo at 3.08 Å. One H lies 1.26 Å beyond the sheet's outer plane of atoms, leaning from its nearest atom, with 1 Te at 1.70 Å. The Sb and the H are 4.91 Å apart.", "largest_moments_μB": ["Mo 0.75", "Mo -0.75", "Mo -0.69", "Mo 0.68", "Mo 0.09", "Mo -0.09", "Mo 0.08"], "Bader_charges_e": ["Sb +0.54", "H -0.26"], "one_electron_levels_in_the_gap_eV": {"HSE06": ["0.18: up, filled, 63% on Mo, 34% on Te", "0.43: up, filled, 55% on Mo, 42% on Te", "0.65: up, filled, 61% on Te, 31% on Mo, 7% on Sb", "0.19: down, filled, 64% on Mo, 34% on Te", "0.43: down, filled, 55% on Mo, 42% on Te", "0.65: down, filled, 61% on Te, 31% on Mo, 7% on Sb"], "r²SCAN+rVV10 with spin–orbit coupling": ["0.00 (×2): filled", "0.19 (×2): filled", "0.33 (×2): filled", "0.60 (×2): filled"]}, "charge_correction_eV": 2.58, "nearest_atoms": ["Sb 1.64 0.94 -0.07", "H -1.64 -0.94 3.07", "Te -0.74 -0.43 1.73", "Te -0.81 -0.47 -1.71", "Te 3.08 -0.60 -1.94", "Te 1.02 2.96 -1.94", "Te 3.08 -0.57 1.92", "Te 1.05 2.95 1.92", "Te -4.29 -0.43 1.85", "Te -2.52 -3.50 1.85", "Mo 4.70 0.59 -0.01", "Mo 2.86 3.77 -0.01", "Mo -2.63 0.57 0.03", "Mo -0.83 -2.56 0.03", "Mo -0.69 3.89 0.00", "Mo 3.03 -2.55 0.00", "Te 4.59 2.65 -1.79", "Te 4.58 2.64 1.76", "Te -2.40 2.67 1.75", "Te 1.11 -3.41 1.75"], "next_states_found": [{"higher_by_eV": {"HSE06": 0.15}, "net_spin_μB": 2, "structure": "One Sb lies 0.08 Å along the normal and 0.67 Å sideways from a site of Mo, with 5 Te at 2.83 (×2), 2.88 (×2) and 3.24 Å and 2 Mo at 3.05 and 3.07 Å. From it, that site's other neighbours are 1 Te at 3.35 Å. One H lies 1.28 Å beyond the sheet's outer plane of atoms, leaning from its nearest atom, with 1 Te at 1.69 Å. The Sb and the H are 4.97 Å apart. Its moments are opposed (a broken-symmetry state), so this isn't a true gap between multiplets."}, {"higher_by_eV": {"HSE06": 0.17}, "net_spin_μB": 0, "structure": "One Sb lies 0.08 Å along the normal and 0.61 Å sideways from a site of Mo, with 6 Te at 2.81 (×2), 2.90 (×2), 3.24 and 3.26 Å and 2 Mo at 3.09 Å. One H lies 1.23 Å beyond the sheet's outer plane of atoms, leaning from its nearest atom, with 1 Te at 1.70 Å. The Sb and the H are 4.90 Å apart."}]}], "lowest_neutral_shapes_of_the_search": [{"method": "r²SCAN+rVV10, roughly, in the small cell", "above_the_lowest_eV": 0.0, "net_spin_μB": 0, "structure": "One Sb lies 0.21 Å along the normal and 0.85 Å sideways from a site of Mo, with 5 Te at 2.79 (×2), 2.82 (×2) and 3.04 Å and 2 Mo at 2.95 Å. From it, that site's other neighbours are 1 Te at 3.62 Å. One H lies 1.35 Å beyond the sheet's outer plane of atoms, leaning from its nearest atom, with 1 Te at 1.69 Å. The Sb and the H are 5.27 Å apart."}, {"method": "r²SCAN+rVV10, roughly, in the small cell", "above_the_lowest_eV": 0.09, "net_spin_μB": 0, "structure": "One Sb lies 0.22 Å along the normal and 0.88 Å sideways from a site of Mo, with 5 Te at 2.80 (×2), 2.84, 2.86 and 2.98 Å and 2 Mo at 2.90 and 2.95 Å. From it, that site's other neighbours are 1 Te at 4.00 Å. One H lies 1.75 Å along the normal and 0.74 Å sideways from a site of Mo, with 1 Te at 1.68 Å. The Sb and the H are 2.58 Å apart."}, {"method": "r²SCAN+rVV10, roughly, in the small cell", "above_the_lowest_eV": 0.34, "net_spin_μB": 2, "structure": "One Sb lies 0.23 Å along the normal and 0.83 Å sideways from a site of Mo, with 5 Te at 2.80, 2.82, 2.85 (×2) and 3.02 Å and 2 Mo at 2.95 Å. From it, that site's other neighbours are 1 Te at 4.01 Å. One H lies 1.73 Å along the normal and 0.81 Å sideways from a site of Mo, with 1 Te at 1.68 Å. The Sb and the H are 2.59 Å apart."}], "run_times": ["r²SCAN+rVV10 single point in our DFT code (36 atoms): 14 s on 4 vCPUs (AMD EPYC).", "r²SCAN+rVV10 rough relaxations of the search, up to eight in turn, in our DFT code, 21 runs (37 atoms): 129 to 1,566 s each on 4 vCPUs (AMD EPYC 9755).", "relaxations with a learned potential, and not DFT (37 atoms): 14 s on one shared H100.", "r²SCAN+rVV10 single point in our DFT code, 7 runs (108 to 109 atoms): 46 to 334 s each on 16 vCPUs (AMD EPYC, AMD EPYC 9755).", "r²SCAN+rVV10 relaxation in our DFT code, 19 runs (109 atoms): 201 to 764 s each on 16 vCPUs (AMD EPYC 9755, Intel Xeon 6975P-C).", "HSE06 single point in our DFT code (108 atoms): 408 s on 16 vCPUs (AMD EPYC).", "HSE06 relaxation in our DFT code, 21 runs (109 atoms): 15 to 183 s each on one H100.", "r²SCAN+rVV10 search for a lower electronic state in our DFT code, in which at least one calculation stopped for want of memory, 4 runs (109 atoms): 524 to 742 s each on 16 vCPUs (AMD EPYC 9755).", "r²SCAN+rVV10 search for a lower electronic state in our DFT code, 4 runs (109 atoms): 49 to 98 s each on one H100.", "HSE06 search for a lower electronic state in our DFT code, 6 runs (109 atoms): 83 to 147 s each on one H100.", "r²SCAN+rVV10 search for a lower electronic state in our DFT code, 3 runs (109 atoms): 1,052 to 1,156 s each on 16 vCPUs (AMD EPYC 9755).", "screened hybrid single point in our DFT code (108 atoms): 43 s on one H200.", "screened hybrid single point with a search for a lower electronic state in our DFT code, 5 runs (109 atoms): 169 to 215 s each on one H100.", "rev-vdW-DF2 single point in our DFT code (108 atoms): 52 s on 16 vCPUs (AMD EPYC).", "rev-vdW-DF2 relaxation with a search for a lower electronic state in our DFT code, 5 runs (109 atoms): 161 to 1,035 s each on 16 vCPUs (AMD EPYC 9755).", "r²SCAN+rVV10 spin–orbit single point in our DFT code (108 atoms): 17 s on one H100.", "r²SCAN+rVV10 spin–orbit single point with a search for a lower electronic state in our DFT code, 5 runs (109 atoms): 27 to 83 s each on one H100."]}